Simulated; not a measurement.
{"formula": "KIn2TiBr6", "space_group": "P-1", "property": "electric field gradients and quadrupole couplings", "method": {"name": "r²SCAN+U+rVV10 (U = 1.4 eV on Ti)", "program": "dft", "known_error": "In our tests on 74 crystals, none a known magnet or with a U, 83 quadrupole couplings lay typically 10% from the measured ones, but small ones can be far off, and in four salts with nearly degenerate d orbitals Fe's Mössbauer splittings were mostly 1.6 to 3 times too large."}, "notes": ["The gradients are for atoms at rest. Vzz is the tensor's principal value of largest size. A coupling is the size of eQVzz/h, for the isotope's tabulated quadrupole moment Q (Stone, IAEA, INDC(NDS)-0833, 2021). A site's number counts its element's sites in the structure's order.", "Spin–orbit coupling is left out, which can move the gradients at and beside In. In our tests it moved some heavy elements' by next to nothing, and Bi's in Bi₂Se₃ by over half.", "The gradients are those of the magnetic state, whose order, uneven filling of the orbitals or slight distortion can give a site a gradient or an asymmetry that the structure's symmetry forbids. Where it makes a site's atoms differ, the largest is given. An NQR line leaves out the hyperfine field of that order, which would split it.", "The remaining notes are on the crystal's structure and ground state.", "In our tests on five chlorides and bromides, the gap in r²SCAN with a U was up to 1.5 eV too narrow.", "r²SCAN+U+rVV10 can choose the wrong magnetic order, or give one to a crystal that really has none.", "A U can give moments to a compound with one d electron that really has none, as it does the metal SrVO₃, and VO₂, whose ions really pair.", "With a U, an order of the d orbitals can distort a crystal far more than it really does."], "caution": "The crystal's structure or ground state is in some doubt; see the notes after the results.", "values": {"sites": {"K": {"Vzz_1e21_V_per_m2": 1.49, "asymmetry": 0.15, "isotope": "39K", "quadrupole_coupling_size_MHz": 2.18, "highest_NQR_line_MHz": 1.09}, "In": {"Vzz_1e21_V_per_m2": -2.8, "asymmetry": 0.34, "isotope": "115In", "quadrupole_coupling_size_MHz": 52.2, "highest_NQR_line_MHz": 8.62}, "Ti": {"Vzz_1e21_V_per_m2": 7.44, "asymmetry": 0.11, "isotope": "49Ti", "quadrupole_coupling_size_MHz": 44.4, "highest_NQR_line_MHz": 9.51}, "Br1": {"Vzz_1e21_V_per_m2": 11.8, "asymmetry": 0.68, "Vzz_axis": "towards a neighbouring Ti", "isotope": "79Br", "quadrupole_coupling_size_MHz": 88.0, "highest_NQR_line_MHz": 47.3}, "Br2": {"Vzz_1e21_V_per_m2": 12.3, "asymmetry": 0.6, "Vzz_axis": "towards a neighbouring Ti", "isotope": "79Br", "quadrupole_coupling_size_MHz": 91.7, "highest_NQR_line_MHz": 48.5}, "Br3": {"Vzz_1e21_V_per_m2": 13.7, "asymmetry": 0.49, "Vzz_axis": "towards a neighbouring Ti", "isotope": "79Br", "quadrupole_coupling_size_MHz": 102, "highest_NQR_line_MHz": 53.1}}}, "structure": {"cell": {"a": 7.326, "b": 7.343, "c": 7.392, "alpha": 68.54, "beta": 68.27, "gamma": 68.97}, "sites": [["K", "1a", 0, 0, 0], ["In", "2i", 0.2616, 0.2809, 0.2569], ["Ti", "1h", 0.5, 0.5, 0.5], ["Br", "2i", 0.1774, 0.6807, 0.3668], ["Br", "2i", 0.3122, 0.6323, 0.8224], ["Br", "2i", 0.3714, 0.181, 0.6804]], "relaxed_in": "r²SCAN+U+rVV10 (U = 1.4 eV on Ti)", "starting_structure": "a calculated one from the Alexandria database"}, "ground_state": {"method": "r²SCAN+U+rVV10", "program": "dft", "energy_above_hull_meV_per_atom": 38, "magnetic_order": "ferromagnetic", "kind_of_order_is_decided_in_this_method": false}, "notes_on_the_results": {"notes": ["By Löwdin's projections, Br1's p orbital along the axis of Vzz holds 1.76 electrons, and the two across it 1.85 each on average; Br2's p orbital along the axis of Vzz holds 1.76 electrons, and the two across it 1.85 each on average; Br3's p orbital along the axis of Vzz holds 1.74 electrons, and the two across it 1.85 each on average. These counts move charge from anions to cations, so they compare only between sites with like neighbours, and to about 0.03 electron. In our tests an imbalance of under 0.2 electron followed the gradient poorly.", "The remaining notes are on the crystal's structure and ground state.", "The crystal's relaxation moved far from the starting structure.", "The crystal's relaxation began in space group R3 with 10 atoms in the primitive cell, and didn't keep that symmetry.", "The magnetic order is undecided, since the lowest states are too close to rank with confidence. The spins lie 7.3 Å or more apart and hardly couple, so they would be paramagnetic at all but the lowest temperatures.", "The gap depends on the order: in r²SCAN+U+rVV10 and on the same k-points, another state, with opposed spins and no net moment, has a gap that is 0.30 eV wider.", "The electrons with a U may settle in several states, and this is the lowest that a search found in this cell."]}, "run_times": {"this_property": ["r²SCAN+U+rVV10 single point with electric field gradients (10 atoms, 144 k-points, spin-polarised): 66 s on 16 vCPUs (Intel Xeon).", "r²SCAN+U+rVV10 single point (10 atoms, 144 k-points, spin-polarised): 63 s on 16 vCPUs (Intel Xeon).", "Together these used 34 vCPU-minutes."]}}